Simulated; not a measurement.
{"formula": "Sc4PNS2", "space_group": "P2/m", "property": "electric field gradients and quadrupole couplings", "method": {"name": "r²SCAN", "program": "dft", "known_error": "In our tests on 74 crystals, 83 quadrupole couplings of various elements lay typically 10% from the measured ones, and within 25% four times in five, though small ones can be far off."}, "notes": ["The gradients are for atoms at rest. Vzz is the tensor's principal value of largest size. A coupling is the size of eQVzz/h, for the isotope's tabulated quadrupole moment Q (Stone, IAEA, INDC(NDS)-0833, 2021). A site's number counts its element's sites in the structure's order."], "caution": "Some of these results are doubtful; see the notes after them.", "values": {"sites": {"Sc1": {"Vzz_1e21_V_per_m2": -1.5, "asymmetry": 0.02, "Vzz_axis": "along its bonds to P and S", "isotope": "45Sc", "quadrupole_coupling_size_MHz": 7.99, "highest_NQR_line_MHz": 1.71}, "Sc2": {"Vzz_1e21_V_per_m2": 1.08, "asymmetry": 0.76, "Vzz_axis": "towards a neighbouring N", "isotope": "45Sc", "quadrupole_coupling_size_MHz": 5.77, "highest_NQR_line_MHz": 1.16}, "P": {"Vzz_1e21_V_per_m2": 0.33, "asymmetry": 0.06}, "N": {"Vzz_1e21_V_per_m2": -0.74, "asymmetry": 0.58, "isotope": "14N", "quadrupole_coupling_size_MHz": 0.363, "highest_NQR_line_MHz": 0.325}, "S1": {"Vzz_1e21_V_per_m2": 1.54, "asymmetry": 0.76, "isotope": "33S", "quadrupole_coupling_size_MHz": 2.58, "highest_NQR_line_MHz": 1.41}, "S2": {"Vzz_1e21_V_per_m2": -1.72, "asymmetry": 0.92, "isotope": "33S", "quadrupole_coupling_size_MHz": 2.88, "highest_NQR_line_MHz": 1.63}}}, "structure": {"cell": {"a": 6.204, "b": 3.555, "c": 6.282, "beta": 108.99}, "sites": [["Sc", "2m", 0.2815, 0, 0.7857], ["Sc", "2n", 0.2676, 0.5, 0.2231], ["P", "1a", 0, 0, 0], ["N", "1e", 0.5, 0.5, 0], ["S", "1f", 0, 0.5, 0.5], ["S", "1g", 0.5, 0, 0.5]], "relaxed_in": "r²SCAN", "starting_structure": "a calculated one from the Alexandria database"}, "ground_state": {"method": "r²SCAN", "program": "dft", "energy_above_hull_meV_per_atom": 107, "magnetic_order": "none"}, "notes_on_the_results": {"notes": ["At P, N, S1 and S2, a coarser mesh of k-points may change the gradient by up to a quarter, or by 0.04 × 10²¹ V/m² where it is small.", "Where the asymmetry is near 1, Vzz's sign and axis say little."]}, "run_times": {"this_property": ["r²SCAN single point with electric field gradients, 2 runs (8 atoms): 8 s (1,458 k-points) and 32 s (3,024 k-points) on 16 vCPUs."]}}